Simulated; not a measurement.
{"formula": "TiFeCoAl", "space_group": "F-43m", "property": "orbital make-up of the electronic states", "method": {"name": "r²SCAN, with Löwdin's projections of the states", "program": "our DFT code", "known_error": "In our tests on 61 crystals, our DFT code and VASP agreed within 0.05 eV on a centre and 1 point on a share nine times in ten, but another choice of orbitals often changes a share by 10 to 60% of itself, and typically moves a centre by 0.1 eV, or by 0.3 for an early metal's d and 0.7 for a metal's p."}, "notes": ["Our DFT code projects the states on free atoms' orbitals, made orthogonal by Löwdin's method, and our own script averages over energy, so counts and shares are approximate.", "A shell's centre is the mean energy of the middle 80% of its filled states, over all its element's atoms, and its marks are the means around their 10% and 90% points. Its count includes its share of the bonds, so a formally empty shell has one too.", "Energies are from the valence-band top, and states are counted down to −12 eV, or −17 for Ti 3d and Al 3p. A shell may have gaps between its marks, so its centre is a mean and needn't be a level. Weight in a distant band can pull a mark far out, and the centre too.", "The shares of the highest filled and the lowest empty state are means over any states that are degenerate with them. Those within 0.3 eV can differ, since a flatter band nearby can outweigh that state.", "The rest of the states lies in shells that aren't named, such as most elements' outer s, or in no orbital, as between the atoms. Most metals' empty p shells aren't projected on, so their neighbours' counts and shares take in part of that weight.", "The remaining notes are on the crystal's structure and ground state.", "In an intermetallic compound, boride, carbide or silicide of a transition metal, the gap in r²SCAN can be too wide as well as too narrow."], "structure": {"cell": {"a": 5.761}, "sites": [["Ti", "4a", 0, 0, 0], ["Fe", "4c", 0.25, 0.25, 0.25], ["Co", "4d", 0.75, 0.75, 0.75], ["Al", "4b", 0.5, 0.5, 0.5]], "relaxed_in": "r²SCAN", "starting_structure": "a calculated one from the Materials Project"}, "values": {"filled_shells": {"Ti 3d": {"electrons_per_atom": 2.9, "centre_eV": -2.32, "lower_mark_eV": -4.7, "upper_mark_eV": -0.9}, "Fe 3d": {"electrons_per_atom": 7.1, "centre_eV": -1.51, "lower_mark_eV": -3.3, "upper_mark_eV": -0.7}, "Co 3d": {"electrons_per_atom": 7.9, "centre_eV": -2.03, "lower_mark_eV": -3.4, "upper_mark_eV": -0.9}, "Al 3p": {"electrons_per_atom": 2.6, "centre_eV": -3.27, "lower_mark_eV": -5.6, "upper_mark_eV": -1.1}}, "shares_within_0.3_eV_of_the_valence_band_top_percent": {"Fe 3d": 34, "Ti 3d": 28, "Co 3d": 26, "Al 3p": 3, "the rest": 9}, "shares_within_0.3_eV_of_the_conduction_band_bottom_percent": {"Fe 3d": 43, "Co 3d": 40, "Ti 3d": 10, "Al 3p": 4, "the rest": 3}, "shares_of_the_highest_filled_state_percent": {"Ti 3d": 38, "Fe 3d": 28, "Co 3d": 22, "the rest": 12}, "shares_of_the_lowest_empty_state_percent": {"Fe 3d": 51, "Co 3d": 46, "Ti 3d": 3}}, "ground_state": {"method": "r²SCAN", "program": "our DFT code", "energy_above_hull_meV_per_atom": 0, "magnetic_order": "none"}, "run_times": {"this_property": ["Our DFT code, r²SCAN single point with density of states (4 atoms, 9×9×9 k-mesh, 17×17×17 k-mesh for the density of states): 12 s on 4 vCPUs (AMD EPYC)."]}}